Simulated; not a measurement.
{"formula": "Al4C3", "space_group": "R-3m", "property": "point defect", "of": {"defect": "C on Al's site", "site": ["Al", "6c", 0, 0, 0.1301]}, "method": {"name": "r²SCAN supercell at one k-point, searched from several starting structures in PBEsol, corrected for its size, and set against HSE06's band edges", "program": "VASP 6.6.1, with our DFT code for the band edges and the permittivity, and pydefect 0.10.1 for the correction", "known_error": "This sort of defect wasn't checked systematically, but donors' levels deeper than 0.1 eV were 0.4 eV from measured ones on average, and anion vacancies' 0.6 eV; formation energies were 0.5 eV off for Schottky and Frenkel pairs, nearly all in halides, and a like calculation of neutral oxygen vacancies was 0.8 eV off."}, "notes": ["Aligned by the mean electrostatic potential, HSE06's valence-band top lies 0.50 eV below r²SCAN's, and its conduction-band bottom 0.04 eV below r²SCAN's, whose gap is 1.70 eV with the supercell's settings. Unless it is said below, a deep level stays put while those edges move, so its depth changes by that edge's shift.", "The remaining notes are on the crystal's structure and ground state.", "The gap in r²SCAN is typically 20 to 30% too narrow, by our tests."], "caution": "Some of these results are doubtful; see the notes after them.", "values": {"host_band_gap_eV": 2.16, "stable_charges": [1, 0], "transition_levels": [{"charges": "+1/0", "above_valence_band_eV": 1.93, "below_conduction_band_eV": 0.23}], "formation_energy_with_fermi_level_at_valence_band_top_eV": {"+1": 2.8, "0": 4.73, "-1": 7.38}, "formation_energy_with_fermi_level_in_mid_gap_eV": 3.88, "growth_for_these_energies": {"favours_the_defect": "most", "chemical_potentials_from_elements_at_0_K_eV": {"C": 0.0, "Al": -0.39}, "in_equilibrium_with": ["elemental C"]}, "opposite_growth": {"chemical_potentials_from_elements_at_0_K_eV": {"C": -0.51, "Al": 0.0}, "in_equilibrium_with": ["elemental Al"], "adds_to_formation_energy_eV": 0.9}, "unpaired_electrons": {"+1": 0, "0": 1}, "capture_of_a_carrier": {"charge_before": 0, "captures": "hole", "zero_phonon_line_eV": 1.93, "relaxation_energy_eV": 0.25, "mean_phonon_energy_meV": 79, "huang_rhys_factor": 3.2, "classical_barrier_to_nonradiative_capture_eV": 2.81, "emission_peak_if_radiative_eV": 1.68, "emission_width_at_300_K_eV": 0.35}}, "structure": {"cell": {"a": 3.337, "c": 24.948}, "sites": [["Al", "6c", 0, 0, 0.1301], ["Al", "6c", 0, 0, 0.2935], ["C", "3a", 0, 0, 0], ["C", "6c", 0, 0, 0.2168]], "relaxed_in": "r²SCAN", "starting_structure": "a measured one from the Crystallography Open Database"}, "ground_state": {"method": "r²SCAN", "program": "our DFT code", "energy_above_hull_meV_per_atom": 0, "magnetic_order": "none"}, "notes_on_the_results": {"notes": ["Charges from +1 to −1 were calculated, in a supercell of 63 atoms whose images lie 9.8 Å apart. There, at one k-point, VASP relaxed nine defect structures with PBEsol, and then, with r²SCAN, the best at each charge that the defect held. A relaxation stops, often at its first step in the second functional, once it is predicted to gain under 4 meV more in the first or 8 meV in the second, and that gain is counted. One that runs out of steps may have up to 50 meV left. The size correction (after Kumagai and Oba) uses a static permittivity of 15.3 to 17.1 by axis. Of two sites it is on the one that is lowest at a charge of +1, by 0.12 eV in PBEsol. Its other charges were started only there, and on another site its levels may differ.", "No negative state was found to be stable in the gap (though the crossing (0/−1) lies only 0.49 eV inside the conduction band).", "At a charge of +1, it has 3 C at 1.54 Å, where Al had 4 C at 1.96 to 2.16 Å, and lies 0.3 Å off the site. At a charge of 0, with one unpaired electron and 57% of the atoms' spin on one C, it has 3 C at 1.56 Å, where Al had 4 C at 1.96 to 2.16 Å, and lies 0.3 Å off the site.", "At a charge of 0 the defect can capture a hole from the valence-band top, which frees 1.93 eV. The atoms then move, by 0.5 amu^½ Å in mass-weighted distance, and give 0.25 eV to phonons, so the emission peaks at 1.68 eV. Of that relaxation, 0.14 eV is the correction for the cell's size, mostly for the ions' polarisation beyond it. The motion and its forces are only those within the cell. By the forces that set off that motion, the phonons' mean energy is 79 meV, and so the Huang–Rhys factor is 3.2. That makes the band 0.33 eV wide at half its height in the cold, and 0.35 eV at 300 K. The two states' parabolas cross 2.8 eV up, which is the classical barrier to capture without light. Any error in HSE06's gap passes into these energies. Stiff modes rule the phonons' mean energy, so the Huang–Rhys factor is a lower bound. In our tests in GaN, this method's emission peaks were 0.15 to 0.9 eV too low.", "At a charge of −1, where it isn't stable, the last carriers may be the band's own, which only so small a cell holds near the defect. Only the nearest neighbours are listed, so longer bonds may be left out."]}, "run_times": {"this_property": ["Our DFT code, r²SCAN single point (7 atoms, 121 k-points): 3 s on 4 vCPUs (AMD EPYC).", "Our DFT code, HSE06 single point with band energies (7 atoms, 121 k-points, bands at 3 k-points): 17 s on 16 vCPUs (AMD EPYC).", "Our DFT code, r²SCAN single point with band energies (7 atoms, 432 k-points, bands at 4 k-points): 2 s on 4 vCPUs (AMD EPYC).", "Our DFT code, r²SCAN DFPT Γ-point phonons, permittivity and Born charges with their ground state (7 atoms, 256 k-points, 256-point k-mesh for the field's response in a reduced basis): 94 s on 16 vCPUs (Intel Xeon).", "pydefect, finite-size charge corrections, 11 runs: 2 to 3 s each on 4 vCPUs, summing to 25 s.", "Its runs, timed or not, include those on the perfect crystal, and any on an element, but not those behind its hull of competing phases."]}}